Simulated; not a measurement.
{"formula": "MoSeS", "space_group": "P-3m1", "property": "point defect", "of": {"defect": "Re on Mo's site"}, "method": {"name": "r²SCAN+rVV10 supercell at one k-point, searched from several starting structures in PBEsol, corrected for its size, and set against HSE06's band edges", "program": "VASP 6.6.1, with our DFT code for the band edges and the permittivity, and pydefect 0.10.1 for the correction"}, "notes": ["Charges from +3 to −1 were calculated, in a supercell of 54 atoms whose images lie 9.7 Å apart. There, at one mean-value k-point, away from Γ, VASP relaxed 18 defect structures with PBEsol, and then, with r²SCAN+rVV10, the best at each charge that the defect held. A relaxation stops, often at its first step in the second functional, once it is predicted to gain under 4 meV more in the first or 8 meV in the second, and that gain is counted. One that runs out of steps may have up to 50 meV left. The size correction (after Kumagai and Oba) uses a static permittivity of 6.3 to 15.8 by axis.", "Where Re has a partly filled d or f shell, its levels are less sure, since r²SCAN misplaces such a shell.", "Each charge's spin was chosen at a k-point that splits degenerate levels, and in PBEsol unless another came close there, so a higher one may be the true one. Only the nearest neighbours are listed, so longer bonds may be left out.", "Spin–orbit coupling is left out, though it is strong in the 5d shell of Re, so any level or spin that involves that shell is less sure."], "caution": "The crystal's structure or ground state is in some doubt; see the notes after the results.", "values": {"host_band_gap_eV": 1.26, "stable_charges": [1, 0], "transition_levels": [{"charges": "+1/0", "above_valence_band_eV": 0.87, "below_conduction_band_eV": 0.39}], "formation_energy_with_fermi_level_at_valence_band_top_eV": {"+1": 0.13, "0": 1.0, "-1": 2.27}, "formation_energy_with_fermi_level_in_mid_gap_eV": 0.76, "growth_for_these_energies": {"favours_the_defect": "most", "chemical_potentials_from_elements_at_0_K_eV": {"Re": -0.23, "Mo": -1.11}, "in_equilibrium_with": ["the phases into which the crystal would decompose, in its place", "solid MoS₂ from the Materials Project", "solid Mo₃Se₄S₂ from our own calculations", "solid Re₂Se₃S from OQMD"]}, "unpaired_electrons": {"+1": 0, "0": 1}, "capture_of_a_carrier": {"charge_before": 0, "captures": "hole", "zero_phonon_line_eV": 0.87, "relaxation_energy_eV": 0.12, "mean_phonon_energy_meV": 24, "huang_rhys_factor": 4.9, "classical_barrier_to_nonradiative_capture_eV": 1.23, "emission_peak_if_radiative_eV": 0.76, "emission_width_at_300_K_eV": 0.19}}, "structure": {"cell": {"a": 3.238, "c": 12.775}, "sites": [["Mo", "2d", "1/3", "2/3", 0.2401], ["Se", "2d", "1/3", "2/3", 0.6276], ["S", "2d", "1/3", "2/3", 0.8791]], "relaxed_in": "r²SCAN+rVV10", "starting_structure": "a calculated one from the Open Quantum Materials Database"}, "ground_state": {"method": "r²SCAN+rVV10", "program": "our DFT code", "energy_above_hull_meV_per_atom": 10, "magnetic_order": "none"}, "notes_on_the_results": {"notes": ["Aligned by the mean electrostatic potential, HSE06's valence-band top lies 0.25 eV below r²SCAN+rVV10's, and its conduction-band bottom 0.18 eV above r²SCAN+rVV10's, whose gap is 0.83 eV with the supercell's settings. Unless it is said below, a deep level stays put while those edges move, so its depth changes by that edge's shift.", "No negative state was found to be stable in the gap (though −1 misses by under 0.01 eV).", "At a charge of +1, it has 3 S at 2.39 Å and 3 Se at 2.51 Å, where Mo had 3 S at 2.41 Å and 3 Se at 2.52 Å. At a charge of 0, with one unpaired electron and 43% of the atoms' spin on one Re, it has 3 S at 2.37 to 2.40 Å and 3 Se at 2.50 to 2.53 Å, where Mo had 3 S at 2.41 Å and 3 Se at 2.52 Å.", "These energies put the crystal 10 meV per atom above its competing phases of other formulas, which is within the functional's error, so it is taken as level with them, which narrows the chemical potentials' range or fixes them.", "At a charge of 0 the defect can capture a hole from the valence-band top, which frees 0.87 eV. The atoms then move, by 1.7 amu^½ Å in mass-weighted distance, and give 0.12 eV to phonons, so the emission peaks at 0.76 eV. By the forces that set off that motion, the phonons' mean energy is 24 meV, and so the Huang–Rhys factor is 4.9. That makes the band 0.12 eV wide at half its height in the cold, and 0.19 eV at 300 K. The two states' parabolas cross 1.2 eV up, which is the classical barrier to capture without light. Any error in HSE06's gap passes into these energies. Stiff modes rule the phonons' mean energy, so the Huang–Rhys factor is a lower bound. This isn't the light of a transition within Re's own d or f shells, which wasn't calculated. In our tests in GaN, this method's emission peaks were 0.15 to 0.9 eV too low.", "The remaining notes are on the crystal's structure and ground state.", "At its size, the gap in r²SCAN+rVV10 is typically 20 to 40% too narrow, by our tests, and can be under half the real one."], "on_the_method": {"known_error": "Twenty donors' levels were 0.15 eV from measured ones on average, but the seven deeper than 0.1 eV were 0.4 off and the worst 1.4; formation energies were 0.5 eV off for Schottky and Frenkel pairs, nearly all in halides, and a like calculation of neutral oxygen vacancies was 0.8 eV off."}}, "run_times": {"this_property": ["Our DFT code, r²SCAN single point, 2 runs (6 atoms): 5 s (98 k-points) and 9 s (432 k-points) on 4 vCPUs.", "Our DFT code, r²SCAN single point with band energies, 3 runs (6 atoms, 225 k-points): from 5 s (bands at 21 k-points) to 13 s (bands at 179 k-points) on 4 vCPUs (AMD EPYC), summing to 26 s.", "Our DFT code, HSE06 single point with band energies (6 atoms, 225 k-points, bands at 1 k-point): 59 s on 16 vCPUs (AMD EPYC).", "Our DFT code, HSE06 single point (6 atoms, 225 k-points): 38 s on 16 vCPUs (AMD EPYC).", "Our DFT code, r²SCAN single point with band energies (6 atoms, 225 k-points, bands at 4 k-points): 6 s on 4 vCPUs (AMD EPYC).", "Our DFT code, r²SCAN DFPT Γ-point phonons, permittivity and Born charges with their ground state (6 atoms, 225 k-points, further k-points of its own for the field's response): 25 s on 16 vCPUs (AMD EPYC).", "pydefect, finite-size charge corrections, 23 runs: 2 to 4 s each on 4 vCPUs, summing to 50 s.", "Its runs, timed or not, include those on the perfect crystal, and any on an element, but not those behind its hull of competing phases."]}}